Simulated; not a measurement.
{"material": "amorphous Hf₇₉Ti₁₂Zr₉ oxide", "family": "amorphous high-κ oxides", "design": {"base": "Hf", "second": "Zr", "second_percent": 9, "third": "Ti", "third_percent": 12, "fourth": null, "fourth_percent": 0, "nitrogen": 0}, "nominal_atomic_percent": {"Hf": 26.33, "O": 66.67, "Ti": 4.0, "Zr": 3.0}, "method": "One cell of this glass, which learned potentials quenched from the melt and DFT then relaxed. One cell's values scatter about the glass's. Springs kept the hot anions from pairing. So fast a quench leaves more disorder than a real glass has, and the composition may really crystallise or unmix. VASP then calculated the cells in r²SCAN+rVV10 at one k-point, without spin. A cell counts as relaxed if no force is over 0.15 eV/Å. A learned potential proposes how the ions follow a strain or a field, and directions in which it slides are pinned. That can leave one cell's modulus a fifth too high. The moduli are Voigt's averages, an upper bound. Neighbours are counted within 1.32 times the cation's usual distance to its three nearest anions, and their means are over the cations. The mean bond length averages each kind of bond's median. The formation energy is from the elements' crystals and molecules, whose runs had their own cutoff and k-meshes, with no correction. The electrons' responses are plain r²SCAN's. The spectrum is of independent electrons on a finer mesh, with the empty bands raised by HSE06's shift. Tauc's line is fitted where α is 30,000 to 200,000 per cm, and no gap is given where it ends well below the cells' lowest transitions. The index is at 633 nm, from ε∞ in a finite field, with that spectrum's dispersion.", "check_against_measurements": {"summary": "Against measurements on dense films and bulk glasses of oxides and oxynitrides, this method's mean error, and its root-mean-square error in a change, were: density 1% low and 5% (45 cases); Young's modulus 18% low and 21% (29 cases); index 1% high and 3% (34 cases); dielectric constant κ 3% low and 37% (76 cases); Tauc gap 13% low and 23% (31 cases, and 1 with no value). Over amorphous materials of all sorts, they were 1% high and 2% for 50 bond lengths, and 1% high and 13% for 53 coordination numbers. No formation energy or thermal conductivity was compared.", "properties": {"density": {"bar": "met", "least_change_taken_as_resolved": "12%"}, "Young's modulus": {"bar": "missed, with an error in a change of 21% (23% among films), against a bar of 11% and 64% for predicting no change", "least_change_taken_as_resolved": "26%"}, "refractive index": {"bar": "missed, with an error in a change of 4.1% among films, against a bar of 3.5% and 19% for predicting no change", "least_change_taken_as_resolved": "7%"}, "dielectric constant κ": {"bar": "missed, with an error in a change of 37% (45% among films), against a bar of 15% and 90% for predicting no change", "least_change_taken_as_resolved": "57%"}, "Tauc gap": {"bar": "missed, with an error in a change of 23%, against a bar of 9% and 39% for predicting no change", "least_change_taken_as_resolved": "26%"}, "mean bond length": {"bar": "missed, with an error in a change of 2.7% among films, against a bar of 2% and 22% for predicting no change", "least_change_taken_as_resolved": "4%"}, "mean coordination number": {"bar": "missed, with an error in a change of 13% (15% among films), against a bar of 10% and 69% for predicting no change", "least_change_taken_as_resolved": "17%"}}}, "atoms_in_the_cell": {"Hf": 26, "O": 66, "Ti": 4, "Zr": 3}, "density_g_per_cm3": 8.861, "youngs_modulus_gpa": 165.878, "mean_coordination": 6.606, "mean_bond_length_angstrom": 2.103, "formation_energy_ev_per_atom": -3.681, "static_dielectric_constant": 24.623, "refractive_index": 2.187, "tauc_gap_ev": 4.397, "bulk_modulus_gpa": 140.696, "shear_modulus_gpa": 63.628, "electronic_dielectric_constant": 4.625, "hse06_gap_between_levels_at_gamma_ev": 4.408, "failures": [], "structure_from_the_learned_potential": {"cubic_cell_side_angstrom": 10.524, "positions_angstrom": {"Hf": [[7.664, 1.709, 8.071], [8.95, 9.88, 0.971], [0.727, 1.439, 8.665], [4.197, 2.841, 1.006], [2.567, 4.767, 9.438], [8.693, 1.259, 4.225], [4.346, 3.149, 6.371], [8.053, 7.575, 9.281], [1.991, 5.646, 2.218], [0.291, 2.534, 1.882], [5.582, 1.599, 3.717], [4.593, 7.505, 7.819], [1.345, 2.006, 5.585], [7.582, 2.937, 1.217], [6.262, 10.028, 6.128], [9.524, 5.389, 4.042], [2.381, 9.173, 5.611], [2.114, 5.532, 6.028], [3.868, 0.418, 8.328], [7.267, 7.072, 5.921], [9.854, 9.623, 6.725], [9.51, 5.605, 0.939], [10.385, 8.531, 3.634], [6.449, 8.701, 2.945], [6.551, 4.815, 8.409], [5.807, 5.954, 0.908]], "O": [[7.679, 9.448, 9.816], [0.237, 9.622, 1.933], [2.309, 5.979, 4.11], [7.01, 10.131, 1.572], [9.543, 3.529, 0.59], [8.087, 9.069, 6.122], [2.979, 1.877, 7.308], [6.45, 8.287, 7.547], [2.468, 3.828, 1.458], [5.43, 8.144, 1.204], [3.657, 6.443, 1.28], [7.747, 6.709, 0.647], [6.043, 0.422, 8.111], [10.514, 6.72, 2.568], [5.606, 4.141, 1.958], [1.147, 0.165, 6.82], [8.239, 4.787, 2.465], [7.886, 1.299, 6.098], [5.89, 1.71, 1.485], [8.088, 6.096, 7.574], [1.773, 8.366, 0.295], [2.515, 3.579, 5.34], [2.537, 0.598, 4.759], [10.509, 2.343, 4.091], [5.919, 6.581, 9.385], [7.706, 5.069, 5.05], [1.091, 5.766, 0.253], [3.053, 7.317, 6.406], [5.233, 3.71, 4.612], [1.142, 5.715, 8.012], [9.878, 8.183, 8.116], [0.231, 2.828, 7.136], [5.944, 8.304, 4.939], [9.414, 0.618, 8.112], [6.198, 6.425, 3.048], [3.808, 1.934, 2.881], [1.768, 1.142, 1.839], [8.297, 3.603, 8.17], [5.62, 5.953, 6.82], [3.385, 4.652, 7.504], [7.009, 0.045, 4.118], [1.502, 3.094, 9.511], [0.056, 5.13, 5.75], [9.552, 5.871, 9.432], [7.318, 2.713, 3.459], [9.717, 8.097, 0.074], [7.003, 4.376, 10.388], [10.509, 0.741, 10.502], [8.977, 7.19, 4.641], [7.529, 1.563, 10.133], [4.558, 9.16, 9.441], [0.296, 4.405, 2.646], [4.776, 10.103, 3.338], [4.407, 4.376, 10.12], [2.115, 8.953, 3.637], [5.133, 1.289, 5.666], [3.356, 9.883, 1.193], [2.1, 0.038, 9.278], [8.537, 8.74, 2.688], [5.856, 3.086, 7.709], [9.058, 1.392, 2.09], [4.142, 9.519, 6.817], [9.956, 10.304, 4.663], [0.607, 8.291, 5.69], [4.383, 1.436, 10.013], [3.099, 6.996, 9.236]], "Ti": [[3.691, 8.163, 0.349], [1.476, 10.224, 0.637], [3.082, 0.106, 2.985], [6.503, 4.68, 3.666]], "Zr": [[0.734, 7.334, 9.405], [6.026, 0.088, 10.469], [9.853, 4.752, 7.647]]}}, "structure_relaxed_by_dft": {"cubic_cell_side_angstrom": 10.491, "positions_angstrom": {"Hf": [[7.631, 1.69, 8.071], [8.916, 9.879, 0.965], [0.746, 1.431, 8.637], [4.185, 2.834, 1.0], [2.564, 4.77, 9.406], [8.683, 1.257, 4.201], [4.332, 3.135, 6.344], [8.014, 7.564, 9.226], [1.965, 5.639, 2.198], [0.312, 2.531, 1.81], [5.575, 1.591, 3.704], [4.582, 7.48, 7.787], [1.338, 2.006, 5.567], [7.573, 2.92, 1.218], [6.25, 9.988, 6.113], [9.504, 5.337, 4.015], [2.367, 9.138, 5.593], [2.086, 5.518, 6.018], [3.862, 0.411, 8.292], [7.258, 7.036, 5.882], [9.801, 9.623, 6.705], [9.46, 5.605, 0.926], [10.353, 8.494, 3.626], [6.439, 8.678, 2.942], [6.506, 4.786, 8.395], [5.794, 5.941, 0.903]], "O": [[7.634, 9.42, 9.797], [0.233, 9.604, 1.93], [2.23, 5.983, 4.101], [6.994, 10.123, 1.592], [9.51, 3.523, 0.554], [8.068, 9.007, 6.071], [2.952, 1.87, 7.286], [6.455, 8.249, 7.526], [2.446, 3.805, 1.464], [5.411, 8.144, 1.196], [3.653, 6.402, 1.255], [7.718, 6.725, 0.644], [6.025, 0.406, 8.09], [10.475, 6.697, 2.535], [5.585, 4.126, 1.95], [1.145, 0.163, 6.798], [8.199, 4.77, 2.44], [7.915, 1.246, 6.102], [5.864, 1.709, 1.491], [8.049, 6.063, 7.542], [1.771, 8.316, 0.351], [2.512, 3.576, 5.316], [2.537, 0.6, 4.751], [10.467, 2.371, 4.075], [5.887, 6.571, 9.358], [7.693, 5.025, 5.028], [1.083, 5.75, 0.241], [3.034, 7.294, 6.393], [5.217, 3.688, 4.591], [1.133, 5.694, 7.993], [9.827, 8.162, 8.074], [0.226, 2.815, 7.121], [5.917, 8.263, 4.925], [9.398, 0.611, 8.136], [6.201, 6.415, 3.036], [3.795, 1.942, 2.887], [1.779, 1.129, 1.84], [8.247, 3.587, 8.155], [5.595, 5.917, 6.799], [3.377, 4.639, 7.487], [6.993, 0.045, 4.116], [1.522, 3.078, 9.505], [0.038, 5.107, 5.741], [9.514, 5.884, 9.394], [7.308, 2.706, 3.454], [9.692, 8.101, 0.06], [7.003, 4.387, 10.371], [0.015, 0.79, 0.012], [8.957, 7.142, 4.603], [7.513, 1.537, 10.12], [4.538, 9.127, 9.401], [0.276, 4.397, 2.591], [4.772, 10.072, 3.327], [4.416, 4.357, 10.074], [2.106, 8.929, 3.623], [5.125, 1.284, 5.663], [3.367, 9.862, 1.182], [2.092, 10.489, 9.242], [8.519, 8.732, 2.686], [5.823, 3.047, 7.702], [9.035, 1.39, 2.076], [4.146, 9.479, 6.79], [9.949, 10.28, 4.65], [0.591, 8.26, 5.681], [4.364, 1.43, 9.978], [3.075, 6.987, 9.196]], "Ti": [[3.679, 8.134, 0.341], [1.479, 10.177, 0.644], [3.078, 0.127, 2.986], [6.484, 4.661, 3.645]], "Zr": [[0.724, 7.332, 9.375], [5.971, 0.054, 10.462], [9.801, 4.738, 7.635]]}}, "run_times": ["melt and quench on the learned potential PET-MAD-S 1.6 (with VASP's single points, to correct its pressure), 6 runs (99 to 102 atoms): 3,464 to 5,267 s each on 4 vCPUs (AMD EPYC, Intel Xeon).", "r²SCAN+rVV10 relaxation in VASP, 6 runs (99 to 102 atoms): 339 to 4,002 s each on 16 vCPUs (AMD EPYC, Intel Xeon).", "r²SCAN response to a field in VASP, 4 runs (99 atoms): 981 to 1,958 s each on 16 vCPUs (AMD EPYC, Intel Xeon).", "r²SCAN+rVV10 force constants in VASP, 4 runs (99 atoms): 556 to 993 s each on 16 vCPUs (AMD EPYC, Intel Xeon).", "r²SCAN+rVV10 elastic constants in VASP, 5 runs (99 to 102 atoms): 980 to 2,134 s each on 16 vCPUs (AMD EPYC, Intel Xeon).", "HSE06 levels in VASP, 4 runs (99 atoms): 174 to 336 s each on 16 vCPUs (AMD EPYC).", "r²SCAN optical spectrum in VASP, 4 runs (99 atoms): 837 to 1,079 s each on 16 vCPUs (AMD EPYC).", "r²SCAN+rVV10 elastic constants in VASP, with no result: 1,467 s on 16 vCPUs (AMD EPYC)."]}